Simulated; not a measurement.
{"title": "SiCl₄(g) → SiCl₃* + Cl*, at two bonded surface atoms (bare Si and bare C) on otherwise H-covered 4H-SiC(11-20)", "sort": "dissociative adsorption", "process": "epitaxy on 4H-SiC from the vapour, or its doping, pretreatment or contamination", "equation": "SiCl₄(g) → SiCl₃* + Cl*", "surface": "H-covered 4H-SiC(11-20): the unreconstructed a-plane. Each dangling bond bears H, except at the reacting site. The site is two bonded surface atoms (Si and C), which are bare. What it costs to uncover a site isn't counted. In the equation, * marks a group on the surface.", "molecules": ["silicon tetrachloride"], "series": [{"series": "dissociative adsorption, as the reaction changes (crystal: 4H-SiC; face: (11-20); cover of the other sites: H; at two bonded surface atoms (bare Si and bare C))", "what_changes": "the reaction", "here": "SiCl₄(g) → SiCl₃* + Cl*"}, {"series": "dissociative adsorption, as the face changes (reaction: SiCl₄(g) → SiCl₃* + Cl*; crystal: 4H-SiC; cover of the other sites: H)", "what_changes": "the face", "here": "(11-20), at two bonded surface atoms (bare Si and bare C)"}], "method": {"slab": "The slab has 5 atomic layers, and was built at the bulk's r²SCAN+rVV10 lattice constants. Its lowest layer is held, as is the underside's ending of H. The top's reconstruction and cover were chosen, and weren't tested against others. For this record DFT relaxed all but the 32 held atoms of the slab's 110 (Si₄₀C₄₀H₃₀), in a periodic cell of 10.65 by 10.07 Å at 90° (1.07 nm²) that is 25 Å high.", "dft": "Plane-wave PAW DFT in our DFT code, with a cutoff of 510 eV (around which the plane waves fade out), a 2×2 mesh of k-points shifted from Γ by 0.5 and 0.5 of a step, Gaussian smearing of 0.02 eV and a dipole correction. Each gas is one molecule in a box, at the same cutoff. Structures were converged on r²SCAN+rVV10's own forces, to 0.03 eV/Å unless a doubt says otherwise, by our optimiser, in which a learned potential only chooses the next point. Each energy is then a single point with a search for lower electronic states, magnetic ones included. The values in HSE06-D3(BJ), rev-vdW-DF2, RPBE and ωB97M-V are such single points on r²SCAN+rVV10's structures, and not those methods' own minima or saddles. RPBE has no dispersion term, so can put a state that dispersion binds, as it does a large adsorbed molecule, far too high.", "search": "Paths were searched with the potential PET-MAD (PET-MAD-S 1.6, learned from r²SCAN without spin), with D3(BJ) added. From 2 choices of reacting atoms it relaxed 95 poses with the bonds half made, tried to climb from 2 of them to saddles, and drove the bonds from 10 other starts, and found 8 paths, repeats included. The choices were of these sorts: SiCl₃ goes to the Si atom and Cl to the C atom; SiCl₃ goes to the C atom and Cl to the Si atom. 2 of the lowest paths were then tried in DFT. The record gives one that runs downhill from the gas if there is one, and otherwise the lowest, preferring those without side reactions. Each saddle has a negative curvature in DFT, and was followed down on both sides. A lower path, or another reaction altogether, may exist. Any barrier between the gas and the path's start wasn't searched for in DFT.", "zero_point_terms": "They are harmonic, from the vibrations of 16 atoms at and around the reacting bonds, with all the others held. Each is for r²SCAN+rVV10's own states, and needn't suit a method whose value is between others.", "warnings": "The optimiser's points go through the program's interface for dynamics, which can warn of a trajectory's energy whenever the search jumps to an unrelated structure. A real change of electronic state at a given structure shows against its single point, and is then listed as a doubt."}, "known_errors": ["This sort of step missed our check against measurements. Against 3 measured activation energies of hydrides' and HCl's sticking on Si(001) and Ge(001), with zero-point terms added and the lowest of our mechanisms for each, r²SCAN+rVV10 was off by 0.33 eV on average (98% of their mean size), and too low in each. On the same structures the error was 0.26 eV (77%) in HSE06-D3(BJ), 0.21 eV (62%) in rev-vdW-DF2, 0.19 eV (57%) in RPBE. An apparent activation energy of sticking is only a rough measure of the saddle's energy from the gas.", "In 94 random steps of this kind, a second search with two to four times the tries found a path more than 0.1 eV lower, or one with no barrier, in 6, where barriers averaged 1.0 eV. Six slower ones hadn't ended, and neither search can find a mechanism that wasn't among its routes.", "On our structures, mostly of non-metals, VASP's single points repeated 133 of r²SCAN+rVV10's barriers to 0.008 eV on average (1% of their mean size), and 159 reaction energies to 0.012 eV (1%). A finer k-mesh moved such values by under 0.01 eV on average (under 1%), and by 0.17 eV at most.", "Energies are electronic ones, extrapolated to no smearing, with no zero-point, thermal or entropy terms and no spin–orbit coupling. They hold for this slab and coverage, and the slab's size wasn't varied for this case."], "reacting_bonds": {"site_and_mechanism": "SiCl₃ goes to the C atom and Cl to the Si atom", "bonds_to_form": ["Si111–C8", "Cl112–Si9"], "bonds_to_break": ["Si111–Cl112"]}, "outcome": "One saddle was found on the path.", "values": [{"quantity": "barrier", "definition": "The energy of the saddle less that of the path's start.", "eV": {"r²SCAN+rVV10": 0.47, "HSE06-D3(BJ)": 0.38, "rev-vdW-DF2": 0.42, "RPBE": 0.83, "ωB97M-V": 0.5}, "agreement": "The slab's 4 methods with dispersion span 0.12 eV, or 26% of r²SCAN+rVV10's value.", "zero_point_term_to_add_eV": {"r²SCAN+rVV10": 0.01}}, {"quantity": "saddle's energy from the gas", "definition": "The energy of the saddle less that of the reactants apart. It's negative where the saddle lies below the gas's level.", "eV": {"r²SCAN+rVV10": 0.0, "HSE06-D3(BJ)": -0.26, "rev-vdW-DF2": -0.02, "RPBE": 1.1, "ωB97M-V": -0.09}, "agreement": "The slab's 4 methods with dispersion span 0.26 eV.", "zero_point_term_to_add_eV": {"r²SCAN+rVV10": 0.02}}, {"quantity": "reverse barrier", "definition": "The energy of the saddle less that of the path's end.", "eV": {"r²SCAN+rVV10": 1.53, "HSE06-D3(BJ)": 1.69, "rev-vdW-DF2": 1.44, "RPBE": 1.14, "ωB97M-V": 1.68}, "agreement": "The slab's 4 methods with dispersion span 0.25 eV, or 16% of r²SCAN+rVV10's value.", "zero_point_term_to_add_eV": {"r²SCAN+rVV10": -0.04}}, {"quantity": "largest rise", "definition": "Each method's own largest rise from one state to a later one, between the reactants and the products, among the states that it calculated. In r²SCAN+rVV10 it's from the path's start to the saddle.", "eV": {"r²SCAN+rVV10": 0.47, "HSE06-D3(BJ)": 0.38, "rev-vdW-DF2": 0.42, "RPBE": 1.1, "ωB97M-V": 0.5}, "agreement": "The slab's 4 methods with dispersion span 0.12 eV, or 26% of r²SCAN+rVV10's value.", "zero_point_term_to_add_eV": {"r²SCAN+rVV10": 0.01}}, {"quantity": "adsorption energy", "definition": "The energy of the path's start less that of the reactants apart. It's negative where the gas binds, before it reacts. Only places near the reacting sites were searched.", "eV": {"r²SCAN+rVV10": -0.47, "HSE06-D3(BJ)": -0.65, "rev-vdW-DF2": -0.44, "RPBE": 0.28, "ωB97M-V": -0.59}, "agreement": "The slab's 4 methods with dispersion agree on the sign, and span 0.21 eV, or 45% of r²SCAN+rVV10's value. RPBE, without dispersion, has the opposite sign to r²SCAN+rVV10.", "zero_point_term_to_add_eV": {"r²SCAN+rVV10": 0.02}}, {"quantity": "reaction energy", "definition": "The energy of the path's end less that of the reactants apart. It's negative where the step releases energy. The product is the minimum in which this path ends, and may not be the lowest.", "eV": {"r²SCAN+rVV10": -1.53, "HSE06-D3(BJ)": -1.96, "rev-vdW-DF2": -1.46, "RPBE": -0.04, "ωB97M-V": -1.77}, "agreement": "The slab's 4 methods with dispersion agree on the sign, and span 0.50 eV, or 33% of r²SCAN+rVV10's value. RPBE, without dispersion, has the same sign as r²SCAN+rVV10.", "zero_point_term_to_add_eV": {"r²SCAN+rVV10": 0.06}}, {"quantity": "reaction energy to the lowest product found", "definition": "The same equation's energy, to the lowest product of a separate search over sites and conformers, which a learned potential proposed and DFT relaxed. No path to that product was calculated. This case's series take this value. Its route or site, before it relaxed: SiCl₃ goes to the C atom and Cl to the Si atom. In it C8 is bonded to Si9, Si6, Si111 and Si26; Si9 is bonded to C11, C23, C8 and Cl112; Si111 is bonded to C8, Cl113, Cl115 and Cl114; Cl112 is bonded to Si9.", "eV": {"r²SCAN+rVV10": -1.76, "HSE06-D3(BJ)": -2.19, "rev-vdW-DF2": -1.7, "RPBE": -0.18, "ωB97M-V": -2.05}, "agreement": "The slab's 4 methods with dispersion agree on the sign, and span 0.49 eV, or 28% of r²SCAN+rVV10's value. RPBE, without dispersion, has the same sign as r²SCAN+rVV10."}], "rate_constants": {"about": "log₁₀ of rates in s⁻¹ over one saddle at one site, by harmonic transition-state theory. Each takes its method's energies, and r²SCAN+rVV10's quantum vibrations of the atoms that the zero-point terms cover, with those under 50 cm⁻¹ raised to that. The spread is that of the methods with dispersion. It isn't the whole error, since tunnelling, other paths, anharmonic motion and the other atoms' entropy are left out. None is given where a barrier is too low for the theory, or from a molecule that the method binds by under 3kT. They haven't been checked against measurements, and aren't rates of growth or etching.", "tables": [{"of": "From the gas over the saddle. It's for a free site and an ideal gas at 1 Torr, and holds while adsorbed molecules mostly desorb again. None is given where they would mostly fill the site.", "rates": [{"celsius": 1100, "log10_per_second": {"r²SCAN+rVV10": 1.0, "HSE06-D3(BJ)": 1.9, "rev-vdW-DF2": 1.0, "RPBE": -3.1, "ωB97M-V": 1.3}, "spread_in_decades": 0.9}, {"celsius": 1350, "log10_per_second": {"r²SCAN+rVV10": 1.1, "HSE06-D3(BJ)": 1.9, "rev-vdW-DF2": 1.2, "RPBE": -2.3, "ωB97M-V": 1.4}, "spread_in_decades": 0.8}, {"celsius": 1600, "log10_per_second": {"r²SCAN+rVV10": 1.2, "HSE06-D3(BJ)": 2.0, "rev-vdW-DF2": 1.3, "RPBE": -1.7, "ωB97M-V": 1.5}, "spread_in_decades": 0.8}]}, {"of": "From the path's start over the saddle. The molecule can desorb instead, so this doesn't rank gases by how readily they react.", "rates": [{"celsius": 1100, "log10_per_second": {"r²SCAN+rVV10": 9.8, "HSE06-D3(BJ)": 10.1, "rev-vdW-DF2": 10.0, "RPBE": null, "ωB97M-V": 9.7}, "spread_in_decades": 0.4}, {"celsius": 1350, "log10_per_second": {"r²SCAN+rVV10": 10.1, "HSE06-D3(BJ)": 10.3, "rev-vdW-DF2": 10.2, "RPBE": null, "ωB97M-V": 10.0}, "spread_in_decades": 0.3}, {"celsius": 1600, "log10_per_second": {"r²SCAN+rVV10": null, "HSE06-D3(BJ)": 10.5, "rev-vdW-DF2": null, "RPBE": null, "ωB97M-V": 10.2}}]}, {"of": "Backwards from the path's end over the saddle.", "rates": [{"celsius": 1100, "log10_per_second": {"r²SCAN+rVV10": 7.9, "HSE06-D3(BJ)": 7.3, "rev-vdW-DF2": 8.2, "RPBE": 9.3, "ωB97M-V": 7.3}, "spread_in_decades": 0.9}, {"celsius": 1350, "log10_per_second": {"r²SCAN+rVV10": 8.7, "HSE06-D3(BJ)": 8.2, "rev-vdW-DF2": 9.0, "RPBE": 9.9, "ωB97M-V": 8.3}, "spread_in_decades": 0.8}, {"celsius": 1600, "log10_per_second": {"r²SCAN+rVV10": 9.4, "HSE06-D3(BJ)": 8.9, "rev-vdW-DF2": 9.6, "RPBE": 10.4, "ωB97M-V": 9.0}, "spread_in_decades": 0.7}]}]}, "states": {"about": "All of these are r²SCAN+rVV10's, unless a key names another method. An atom's number is its place in the cell, and a bonded neighbour is any atom within about 1.3 times the sum of the covalent radii, which at a saddle can be a mere contact. Energies count from the surface before the step, with any arriving gas far away. An imaginary wavenumber is from DFT's curvature along a direction that the optimiser's model gave, so its size is a lower limit. Stiff vibrations are the harmonic ones above 1300 cm⁻¹, of the atoms around the reacting bonds alone. A slab's gap and edges are those of the whole thin slab at its k-points, surface states and underside included, so they aren't the material's own. Those points omit Γ, so they can overstate even the slab's gap, and serve only to compare states. Where a molecule has no bound empty level, its LUMO is a state of its box. The dipole is the whole cell's, and is positive where its positive end is on top.", "in_order": [{"state": "the surface before the step", "is": "a minimum", "stiff_vibrations_per_cm": [2137, 2199, 3047], "bonded_neighbours_Å": {"C8": "Si9 1.73, Si6 1.82, Si26 1.84", "Si9": "C8 1.73, C11 1.83, C23 1.83"}, "bader_charges_e": {"C8": -2.76, "Si9": 2.71}, "gap_eV": {"r²SCAN+rVV10": 2.04, "HSE06-D3(BJ)": 2.71}, "band_edges_from_the_vacuum_eV": {"r²SCAN+rVV10": {"highest_filled": -5.06, "lowest_empty": -3.02}, "HSE06-D3(BJ)": {"highest_filled": -5.43, "lowest_empty": -2.73}}, "dipole_e_Å": -0.06}, {"state": "the arriving gas", "is": "a molecule of SiCl₄", "lengths_Å": {"Si111–Cl112": 2.02}, "bonded_neighbours_Å": {"Si111": "Cl112 2.02, Cl113 2.02, Cl114 2.02, Cl115 2.02", "Cl112": "Si111 2.02"}, "bader_charges_e": {"Si111": 3.03, "Cl112": -0.76}, "homo_lumo_gap_eV": {"r²SCAN+rVV10": 7.08, "HSE06-D3(BJ)": 7.89}}, {"state": "the path's start", "is": "a minimum", "energy_eV": -0.47, "lengths_Å": {"Si111–C8": 4.26, "Cl112–Si9": 3.16, "Si111–Cl112": 2.05}, "stiff_vibrations_per_cm": [2126, 2194, 3055], "bonded_neighbours_Å": {"C8": "Si9 1.73, Si6 1.82, Si26 1.83", "Si9": "C8 1.73, C11 1.83, C23 1.83", "Si111": "Cl113 2.01, Cl115 2.02, Cl114 2.02, Cl112 2.05", "Cl112": "Si111 2.05"}, "bader_charges_e": {"C8": -2.77, "Si9": 2.73, "Si111": 3.03, "Cl112": -0.76, "sum over the atoms from the gas": 0.0}, "gap_eV": {"r²SCAN+rVV10": 2.19, "HSE06-D3(BJ)": 2.84}, "dipole_e_Å": 0.07}, {"state": "the saddle", "is": "a saddle", "energy_eV": 0.0, "lengths_Å": {"Si111–C8": 3.08, "Cl112–Si9": 2.32, "Si111–Cl112": 2.21}, "angles_deg": {"Cl112–Si111–C8": 70, "Si111–Cl112–Si9": 98}, "imaginary_wavenumber_per_cm": 108, "stiff_vibrations_per_cm": [2102, 2250, 3052], "bonded_neighbours_Å": {"C8": "Si9 1.77, Si6 1.83, Si26 1.87", "Si9": "C8 1.77, C11 1.84, C23 1.85, Cl112 2.32", "Si111": "Cl114 2.02, Cl113 2.03, Cl115 2.06, Cl112 2.21", "Cl112": "Si111 2.21, Si9 2.32"}, "bader_charges_e": {"C8": -2.7, "Si9": 2.86, "Si111": 2.85, "Cl112": -0.78, "sum over the atoms from the gas": -0.17}, "gap_eV": {"r²SCAN+rVV10": 1.83, "HSE06-D3(BJ)": 2.42}, "dipole_e_Å": -0.07}, {"state": "the path's end", "is": "a minimum", "energy_eV": -1.53, "lengths_Å": {"Si111–C8": 1.95, "Cl112–Si9": 2.09, "Si111–Cl112": 3.23}, "stiff_vibrations_per_cm": [2284, 2288, 3038], "bonded_neighbours_Å": {"C8": "Si9 1.90, Si6 1.91, Si111 1.95, Si26 2.10", "Si9": "C11 1.86, C23 1.88, C8 1.90, Cl112 2.09", "Si111": "C8 1.95, Cl114 2.05, Cl113 2.07, Cl115 2.08", "Cl112": "Si9 2.09"}, "bader_charges_e": {"C8": -2.72, "Si9": 2.9, "Si111": 2.88, "Cl112": -0.78, "sum over the atoms from the gas": -0.18}, "gap_eV": {"r²SCAN+rVV10": 3.7, "HSE06-D3(BJ)": 4.33}, "dipole_e_Å": -0.46}]}, "structures": {"about": "Positions in Å of the reacting groups and the atoms that hold them, with the vacuum along +z. The slab is periodic in its plane, so two bonded atoms may be printed a cell apart. The minima and saddles are r²SCAN+rVV10's.", "the path's start": "Si6 6.22 2.57 13.34; C8 6.21 4.39 13.32; Si9 4.65 5.11 13.08; C11 4.46 6.91 13.30; C23 3.52 4.39 11.83; Si26 7.11 5.04 11.86; Si111 4.85 5.29 17.26; Cl112 3.53 4.42 15.96; Cl113 6.71 4.62 16.90; Cl114 4.76 7.30 17.03; Cl115 4.27 4.79 19.12", "the saddle": "Si6 6.22 2.57 13.34; C8 6.20 4.40 13.38; Si9 4.59 5.09 13.19; C11 4.47 6.92 13.31; C23 3.54 4.40 11.83; Si26 7.11 5.03 11.87; Si111 5.62 4.44 16.40; Cl112 3.73 4.43 15.25; Cl113 7.38 3.44 16.44; Cl114 5.88 6.40 16.84; Cl115 4.67 3.58 18.01", "the path's end": "Si6 6.19 2.43 13.32; C8 6.15 4.31 13.64; Si9 4.43 5.09 13.39; C11 4.50 6.94 13.30; C23 3.56 4.41 11.86; Si26 7.11 5.03 11.92; Si111 6.48 4.30 15.57; Cl112 3.33 4.82 15.14; Cl113 8.26 3.57 16.34; Cl114 6.22 6.06 16.57; Cl115 5.28 2.98 16.63"}, "run_times": ["relaxations with the learned potential PET-MAD and D3(BJ) (110 atoms): 23 s on 8 vCPUs (AMD EPYC).", "search for the step's paths with the learned potential PET-MAD and D3(BJ) (115 atoms): 2,434 s on 16 vCPUs (AMD EPYC).", "r²SCAN+rVV10 relaxation in our DFT code, with the learned potential PET-MAD choosing the steps, 4 runs (110 to 115 atoms): 63 to 345 s each on 16 vCPUs (Intel Xeon, Intel Xeon 6975P-C, Intel Xeon Platinum 8259CL).", "r²SCAN+rVV10 single point in our DFT code, with a search for lower electronic states, 7 runs (110 to 115 atoms): 68 to 186 s each on 16 vCPUs (AMD EPYC, Intel Xeon).", "r²SCAN+rVV10 relaxation of a molecule in our DFT code, with the learned potential PET-MAD choosing the steps (5 atoms): 13 s on 8 vCPUs (AMD EPYC).", "r²SCAN+rVV10 single point of a molecule in our DFT code, with a search for lower electronic states (5 atoms): 20 s on 8 vCPUs (AMD EPYC).", "r²SCAN+rVV10 search for saddles and their ends in our DFT code, with the learned potential PET-MAD choosing the steps (115 atoms): 766 s on 16 vCPUs (AMD EPYC 9755).", "search for the lowest product with the learned potential PET-MAD and D3(BJ) (115 atoms): 254 s on 16 vCPUs (AMD EPYC).", "rev-vdW-DF2 single point in our DFT code, with a search for lower electronic states, 2 runs (110 to 115 atoms): 36 to 91 s each on 16 vCPUs (AMD EPYC, AMD EPYC 9755).", "RPBE single point in our DFT code, with a search for lower electronic states, 2 runs (110 to 115 atoms): 43 to 76 s each on 16 vCPUs (AMD EPYC, Intel Xeon).", "HSE06-D3(BJ) single point in our DFT code, with a search for lower electronic states (115 atoms): 18 s on one H100.", "ωB97M-V single point in our DFT code, with a search for lower electronic states (115 atoms): 43 s on one H100.", "rev-vdW-DF2 single point of a molecule in our DFT code, with a search for lower electronic states (5 atoms): 12 s on 8 vCPUs (AMD EPYC).", "RPBE single point of a molecule in our DFT code, with a search for lower electronic states (5 atoms): 16 s on 8 vCPUs (Intel Xeon).", "HSE06-D3(BJ) single point of a molecule in our DFT code, with a search for lower electronic states (5 atoms): 14 s on 8 vCPUs (AMD EPYC).", "ωB97M-V single point of a molecule in our DFT code, with a search for lower electronic states (5 atoms): 73 s on 8 vCPUs (AMD EPYC).", "HSE06-D3(BJ) single point in our DFT code, with a search for lower electronic states (110 atoms): 262 s on 16 vCPUs (AMD EPYC).", "ωB97M-V single point in our DFT code, with a search for lower electronic states (110 atoms): 1,570 s on 16 vCPUs (AMD EPYC).", "rev-vdW-DF2 single points on 3 structures in our DFT code, with a search for lower electronic states (115 atoms): 474 s on 16 vCPUs (Intel Xeon).", "RPBE single points on 3 structures in our DFT code, with a search for lower electronic states (115 atoms): 179 s on 16 vCPUs (Intel Xeon).", "HSE06-D3(BJ) single points on 3 structures in our DFT code, with a search for lower electronic states (115 atoms): 1,114 s on 16 vCPUs (Intel Xeon).", "ωB97M-V single points on 3 structures in our DFT code, with a search for lower electronic states (115 atoms): 3,749 s on 16 vCPUs (AMD EPYC).", "r²SCAN+rVV10 force constants by finite differences in our DFT code, 4 runs (110 to 115 atoms): 671 to 1,560 s each on 16 vCPUs (AMD EPYC, Intel Xeon).", "r²SCAN+rVV10 force constants by finite differences in our DFT code (5 atoms): 76 s on 8 vCPUs (AMD EPYC)."]}